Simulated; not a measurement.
{"formula": "Ca2AuZn4Si3", "space_group": "P-4m2", "property": "vacancy", "of": {"defect": "Au vacancy", "charge": 0}, "method": {"name": "r²SCAN supercell, relaxed in a fixed cell", "program": "dft", "known_error": "In 25 pure metals the vacancy's energy was 0.3 eV from the measured one on average and up to 1.1 eV off; no alloy or metallic compound was checked, and of magnetic compounds only two oxides, whose O vacancies were 0.3 and 0.9 eV too high."}, "notes": ["It is in a supercell of 80 atoms that repeats every 11.6 Å.", "Its cell was run without spin, so no moment was looked for.", "In the compound the chemical potential of Au is at most its element's, and wherever it is lower, the vacancy costs less by as much.", "The values leave out spin–orbit coupling."], "values": {"formation_energy_with_its_atom_put_in_its_element_eV": 1.18, "the_same_with_no_atom_moved_eV": 1.47, "element_as": "fcc Au (space group Fm-3m)", "change_of_net_moment_muB": null}, "structure": {"cell": {"a": 4.103, "c": 10.743}, "sites": [["Ca", "2g", 0, 0.5, 0.2522], ["Au", "1a", 0, 0, 0], ["Zn", "1c", 0.5, 0.5, 0.5], ["Zn", "1d", 0, 0, 0.5], ["Zn", "2g", 0, 0.5, 0.857], ["Si", "1b", 0.5, 0.5, 0], ["Si", "2g", 0, 0.5, 0.6351]], "relaxed_in": "r²SCAN", "starting_structure": "a calculated one from the Alexandria database"}, "ground_state": {"method": "r²SCAN", "program": "dft", "energy_above_hull_meV_per_atom": 66, "magnetic_order": "none"}, "notes_on_the_results": {"notes": ["Relaxing moves the nearest atoms: 4 Zn by 0.19 Å inwards; 4 Si by 0.10 Å outwards.", "A learned potential (PET-OMat) gave DFT its first guess. It also pushed the atoms around this vacancy to look for other minima, and the lowest that it reached in that way led DFT to the same energy as another starting structure."]}, "run_times": {"this_property": ["The learned potential PET-OMat, relaxations of a supercell with a vacancy (79 atoms, 1 defect position): 94 s on 16 vCPUs (AMD EPYC).", "r²SCAN relaxation in a fixed cell, 3 runs (16 k-points): from 51 s (80 atoms, 5 steps) to 3.2 min (79 atoms, 6 steps) on 16 vCPUs, summing to 5.5 min.", "r²SCAN single point, 2 runs (10 atoms): 14 s (128 k-points) and 42 s (1,000 k-points) on 4 vCPUs (Intel Xeon).", "r²SCAN single point, 2 runs (79 atoms): 60 s (16 k-points) and 2.8 min (5×5×5 k-mesh) on 16 vCPUs (Intel Xeon).", "Together these used 3.0 vCPU-hours.", "Its runs, timed or not, include those on the perfect crystal, but not any shared ones behind its element's energy."]}}